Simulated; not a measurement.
{"formula": "C2H3K2O5P", "space_group": "P2_1/c", "property": "spin–orbit splittings at the band edges", "method": {"name": "r²SCAN with spin–orbit coupling", "program": "dft", "known_error": "In our tests on 11 semiconductors with no atom heavier than tellurium, r²SCAN's split-off energies were typically 5% under the measured ones (in Carrier and Wei, arXiv:cond-mat/0403409), while its gaps are usually too narrow, and its spin splittings have had only one test against measurement (Sakano et al., arXiv:1205.3005)."}, "notes": ["The bands, and so the gap, were made self-consistent with spin–orbit coupling, with no atom moved.", "The crystal has an inversion, which with time reversal keeps every level twofold, so no band's spins are split.", "Coordinates of k are in the reciprocal axes of the conventional cell.", "The remaining notes are on the crystal's structure and ground state.", "The gap in r²SCAN+rVV10 is typically 20 to 30% too narrow, by our tests."], "values": {"r²SCAN_gap_without_the_coupling_eV": 5.72, "r²SCAN_gap_with_the_coupling_eV": 5.72, "valence_top_at": "Γ", "conduction_bottom_at": "near k = (0, 0.33, 0)", "valence_spin_splitting_meV": 0, "valence_spin_splitting_coefficient_α_eV_Å": 0, "conduction_spin_splitting_meV": 0, "conduction_spin_splitting_coefficient_α_eV_Å": 0}, "structure": {"cell": {"a": 9.189, "b": 10.071, "c": 6.793, "beta": 96.65}, "sites": [["K", "4e", 0.0569, 0.2283, 0.0384], ["K", "4e", 0.4382, 0.202, 0.0331], ["H", "4e", 0.045, 0.5255, 0.7628], ["H", "4e", 0.2978, 0.6902, 0.1051], ["H", "4e", 0.4142, 0.5461, 0.1501], ["C", "4e", 0.1919, 0.5158, 0.2027], ["C", "4e", 0.3052, 0.5821, 0.0925], ["P", "4e", 0.2824, 0.5372, 0.8299], ["O", "4e", 0.069, 0.575, 0.2017], ["O", "4e", 0.1258, 0.5946, 0.7454], ["O", "4e", 0.2194, 0.0952, 0.7814], ["O", "4e", 0.2785, 0.1124, 0.3147], ["O", "4e", 0.3988, 0.609, 0.733]], "relaxed_in": "r²SCAN+rVV10", "starting_structure": "a measured one from the Crystallography Open Database"}, "ground_state": {"method": "r²SCAN+rVV10", "program": "dft", "energy_above_hull_meV_per_atom": 105, "magnetic_order": "none"}, "notes_on_the_results": {"notes": ["Without the coupling, neither edge is a threefold level that lies clear of the other bands, so no split-off energy is given."]}, "run_times": {"this_property": ["r²SCAN single point, 2 runs (52 atoms): 10 s (20 k-points) and 20 s (72 k-points) on 16 vCPUs (AMD EPYC).", "r²SCAN single point with band energies, 2 runs (52 atoms, 20 k-points): 14 s (bands at 14 k-points) and 38 s (bands at 69 k-points) on 16 vCPUs (AMD EPYC).", "r²SCAN+SOC single point with band energies (52 atoms, 20 k-points, with a search for the band edges over many further k-points): 37 s on 16 vCPUs (AMD EPYC).", "Together these used 32 vCPU-minutes."]}}